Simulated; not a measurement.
{"formula": "DyCuGe", "space_group": "P6_3mc", "property": "sound speeds, the Debye temperature, and rough estimates of the thermal conductivity", "method": {"name": "Christoffel's equation for sound, starting from the crystal as relaxed in r²SCAN+D3", "program": "dft", "run_in": "r²SCAN+D3", "by_quantity": ["Debye temperature, longitudinal speed of sound, transverse speed of sound: r²SCAN+D3, from the elastic constants"], "in_general": "The elastic constants, from strained cells in the ground state's own method, give the speeds and the Debye temperature. Cahill's model gives the conductivity of a glass, and Slack's formula a rough one for the crystal, with no scattering calculated and the anharmonicity guessed from Poisson's ratio. In our test on 51 measured crystals, with r²SCAN's elastic constants, Slack's was typically off by a factor of 2.6, either way. The ground state's own program gives the stresses. Our own scripts fit the elastic constants to them, and apply the published formulas.", "caveats": ["Our PAW files hold the 4f electrons of Dy in the core, as those of a trivalent ion, so its 4f moments and levels are left out unless a method treats that shell by name."]}, "values": {"longitudinal_sound_speed_of_a_polycrystal_in_km/s": 4.51, "shear_sound_speed_of_a_polycrystal_in_km/s": 2.64, "Debye_mean_of_the_sound_speeds_in_km/s": 2.88, "highest_sound_speed_in_any_direction_in_km/s": 4.9, "lowest_sound_speed_in_any_direction_in_km/s": 2.0, "acoustic_impedance_of_a_polycrystal_in_MRayl": 40.7, "Debye_temperature_from_the_elastic_constants_in_K": 326, "least_lattice_thermal_conductivity_at_300_K_by_Cahill's_model_in_W/(m_K)": 0.73, "lattice_thermal_conductivity_at_300_K_by_Slack's_formula_in_W/(m_K)": null}, "structure": {"cell": {"a": 4.201, "c": 7.185}, "sites": [["Dy", "2a", 0, 0, 0], ["Cu", "2b", "1/3", "2/3", 0.2184], ["Ge", "2b", "1/3", "2/3", 0.7737]], "relaxed_in": "r²SCAN+D3", "starting_structure": "a calculated one from the Materials Project"}, "notes_on_the_results": {"notes": ["Sound, from the elastic constants by the DFT code's r²SCAN+D3: in a polycrystal 4.51 km/s lengthwise and 2.64 in shear, from a bulk modulus of 99.6 GPa, a shear modulus of 62.8 GPa and a density of 9.03 g/cm³. Its acoustic impedance is 40.7 MRayl.", "The three waves' speeds in km/s are 4.88, 2.99 and 2.84 along a; 3.35, 2.99 and 2.99 along c. Over all directions they range from 2.00 to 4.90.", "Debye temperature: 326 K, from a mean speed of 2.88 km/s, which is over the single crystal's directions and weights the slowest waves most.", "Cahill's model gives 0.73 W/(m K) at 300 K for the conductivity that its lattice would have as a glass, which is roughly the least that it could have.", "In r²SCAN+D3 it is a metal, whose electrons carry and scatter heat, so Slack's estimate is left out."]}, "run_times": {"this_calculation": ["r²SCAN+D3 relaxation in a fixed cell for the elastic constants, 4 runs (6 atoms, 2,560 k-points, 5 steps): 78 s to 7.2 min each on 16 vCPUs (Intel Xeon), summing to 16 min."]}}